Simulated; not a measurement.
{"material": "amorphous TeO₂", "defect": "interstitial O", "method": "These results are calculated by density functional theory, in the hybrid HSE06 unless a key names another functional. The film is modelled by 6 periodic cells, with no surface, which were chosen from 8 for a low energy and a wide gap. First the learned potential PET-MAD-S 1.6 quenched them from the melt at about 50 K/ps, with springs to keep hot anions from pairing. r²SCAN then aged each by keeping whichever of over 100 local disturbances lowered it, and r²SCAN+rVV10 relaxed it to zero stress. Plain r²SCAN then relaxed its atoms once more. Each site is a random hollow of a cell. The film only relaxes about the defect, and isn't melted or annealed with it. The search can move the defect by a bond or more, and to another place at each charge. Our plane-wave PAW DFT code relaxed each charge at fixed volume and spin, first in r²SCAN (500 eV) from distorted starts and from the neighbouring charges' structures, and then in HSE06 (450 eV) from the best of those, at Γ. Spin–orbit coupling and zero-point motion are left out. Charged cells have Kumagai and Oba's correction, and vertical levels that of Gake et al., both in our own code, with the film's dielectric constants from perturbation theory in r²SCAN, at Γ in one to three of its cells.", "known_error": "In our tests, mostly on vacancies, H and main-group guests in oxides and nitrides, a site's thermodynamic level in HSE06 moved by 0.05 eV in VASP at the same structures (root mean square), by 0.2 in a cell four times as large, and by 0.2 with 60% more starts, which moved a mean of six sites by 0.1. Most hardly moved, and a few by 1 eV or more. Those starts moved HSE06's vertical levels by 0.4 eV, and formation energies in both HSE06 and r²SCAN by 0.2, apart from two sites in Si₃N₄. Where we compared them, HSE06's gaps of such cells lay from about 1.5 eV under measured ones (SiO₂ and AlN) to about 1 over (Nb₂O₅), so whether a level near an edge is in a real film's gap isn't settled.", "check_against_measurements": "In HSE06, eleven vertical levels in amorphous oxides were 0.9 eV from measured absorption, photoemission and detrapping energies (root mean square), which misses our bar of 0.6, though an absorption also has the attraction that these leave out. The error in a change was 1.2 eV, against 2.1 for predicting none. HSE06's thermodynamic levels in two silicate glasses failed against redox potentials in melts: under 80% of pairs were in order, and changes were worse than predicting none. A melt compensates each charge and these cells don't, and the errors follow the defect's charge, by about 1 eV for each unit.", "definitions": "A level is the Fermi level at which two relaxed charges are equal in energy, whatever barrier lies between them. A vertical level keeps the atoms of its first charge, and has no attraction between electron and hole. Each method's edges are its own highest filled and lowest empty levels of the same cell with nothing added. They can be tail states, and they and the film's own traps can lie on the miscoordinated atoms that a fast quench leaves. U is the level at which a charge gains an electron less that at which it loses one. It is given only at sites where every carrier is on or beside the defect, so its mean needn't be the difference of the mean levels. A carrier counts as spread if under about half of it lies in a sphere of 15 atoms' volume. So small a cell can't hold a shallow, hydrogen-like state. A state with no unpaired electron is spin-restricted. Each method has its own state of each charge, which is the lowest that it found, except that one with a spread carrier has to be 0.7 eV lower to count, and one with a carrier trapped elsewhere 0.5 eV. Charges that weren't tried can be lower, as the film itself can trap further carriers. A bond is any contact within 0.45 Å of the covalent radii's sum that no third atom bridges at over 80°. Formation energies have the Fermi level at the method's own valence edge, and exchange atoms with O₂ molecules. They leave out what the glass itself gained, where undoing the defect shows a gain. An atom's spin or share is that in its Voronoi cell.", "charges_tried": ["+1", "0", "−1", "−2"], "site": "6 of 6", "place_angstrom": [3.49, 10.66, 0.52], "the_host_cells_atoms_by_number_of_bonds_in_r2scan": {"O": {"1": 6, "2": 59, "3": 3}, "Te": {"3": 7, "4": 23, "5": 4}}, "structure_before_relaxing_made_from_the_r2scan_host": {"lattice_angstrom": [[11.893, 0.335, 0.009], [0.335, 11.0, 0.235], [0.012, 0.231, 12.333]], "positions_angstrom": {"O1": [7.55, 8.55, 1.08], "O2": [6.77, 0.76, 7.57], "O3": [0.49, 6.57, 5.17], "O4": [11.77, 10.83, 11.58], "O5": [7.14, 11.31, 1.65], "O6": [11.79, 1.25, 8.59], "O7": [9.92, 4.62, 5.18], "O8": [5.36, 3.52, 10.26], "O9": [9.12, 1.61, 8.93], "O10": [6.45, 7.18, 3.12], "O11": [2.31, 1.28, 10.06], "O12": [8.0, 2.45, 2.32], "O13": [5.99, 5.73, 5.47], "O14": [1.18, 7.8, 7.3], "O15": [2.62, 2.95, 5.1], "O16": [5.87, 5.89, 0.74], "O17": [2.37, 4.57, 7.22], "O18": [4.67, 8.47, 11.64], "O19": [0.33, 5.23, 8.66], "O20": [9.49, 1.94, 4.45], "O21": [5.15, 10.5, 9.87], "O22": [4.75, 3.03, 7.01], "O23": [12.02, 5.08, 3.08], "O24": [9.6, 10.71, 3.03], "O25": [7.17, 8.66, 9.95], "O26": [8.67, 8.79, 7.75], "O27": [10.53, 3.58, 7.85], "O28": [7.69, 4.19, 4.2], "O29": [2.49, 6.7, 11.8], "O30": [4.27, 6.38, 3.49], "O31": [3.87, 4.59, 1.78], "O32": [3.88, 9.08, 4.12], "O33": [2.95, 2.08, 1.41], "O34": [7.34, 9.42, 3.81], "O35": [8.97, 10.5, 5.77], "O36": [11.97, 7.04, 1.03], "O37": [1.68, 7.37, 3.15], "O38": [3.4, 7.02, 5.8], "O39": [10.39, 8.61, 10.47], "O40": [5.71, 2.93, 1.18], "O41": [11.02, 10.19, 7.47], "O42": [11.5, 9.58, 4.54], "O43": [5.98, 11.1, 5.32], "O44": [7.02, 6.63, 7.92], "O45": [2.05, 9.34, 12.25], "O46": [8.48, 6.97, 4.86], "O47": [4.93, 9.66, 1.68], "O48": [6.75, 1.27, 10.22], "O49": [10.68, 5.1, 12.23], "O50": [0.17, 1.71, 5.9], "O51": [1.97, 10.31, 7.0], "O52": [6.76, 5.85, 10.38], "O53": [2.38, 4.11, 10.01], "O54": [2.14, 0.41, 4.41], "O55": [8.4, 6.03, 1.86], "O56": [5.5, 9.28, 7.5], "O57": [9.94, 6.26, 7.27], "O58": [1.45, 4.14, 0.64], "O59": [4.45, 5.66, 8.64], "O60": [4.56, 1.49, 11.74], "O61": [11.83, 10.4, 1.81], "O62": [11.96, 3.03, 10.88], "O63": [12.06, 2.37, 2.12], "O64": [8.02, 4.12, -0.04], "O65": [9.77, 2.14, 0.13], "O66": [2.4, 10.34, 2.27], "O67": [8.94, 10.88, 11.44], "O68": [3.01, 8.86, 9.11], "Te69": [5.48, 11.16, 7.09], "Te70": [7.69, 6.2, 12.4], "Te71": [3.32, 7.79, 0.53], "Te72": [5.19, 7.44, 4.88], "Te73": [11.39, 11.17, 3.56], "Te74": [8.03, 11.14, 4.19], "Te75": [7.47, 2.13, 0.58], "Te76": [11.85, 6.94, 3.16], "Te77": [4.01, 3.16, 0.29], "Te78": [0.59, 5.75, 12.0], "Te79": [1.16, 2.48, 9.3], "Te80": [8.04, 5.36, 5.77], "Te81": [1.28, 10.76, 0.58], "Te82": [9.39, 3.54, 3.5], "Te83": [11.35, 5.13, 6.92], "Te84": [6.1, 4.81, 8.95], "Te85": [4.83, 1.62, 9.88], "Te86": [1.46, 3.27, 2.43], "Te87": [3.81, 4.18, 5.95], "Te88": [10.31, 9.65, 11.97], "Te89": [1.27, 9.33, 8.45], "Te90": [10.04, 9.01, 6.4], "Te91": [10.11, 3.62, 11.16], "Te92": [8.23, 7.83, 2.92], "Te93": [1.81, 8.01, 5.26], "Te94": [4.98, 8.68, 9.41], "Te95": [2.32, 5.6, 8.85], "Te96": [10.45, 1.68, 7.33], "Te97": [3.95, 10.72, 3.24], "Te98": [8.3, 7.42, 9.07], "Te99": [8.28, 11.15, 9.47], "Te100": [6.38, 9.96, 0.51], "Te101": [1.98, 1.24, 6.09], "Te102": [5.51, 5.2, 2.56], "O103": [3.49, 10.66, 0.52]}}, "gap_in_hse06_ev": 3.91, "gap_in_r2scan_ev": 3.09, "levels": [{"charges": "+1/0", "above_valence_edge_in_hse06_ev": 0.43, "below_conduction_edge_in_hse06_ev": 3.48, "above_valence_edge_in_r2scan_ev": 0.09}, {"charges": "0/−1", "above_valence_edge_in_hse06_ev": 2.24, "below_conduction_edge_in_hse06_ev": 1.67, "above_valence_edge_in_r2scan_ev": 1.66, "notes_on_hse06": ["Here a carrier lies mainly on the film's atoms beyond the defect's first neighbours at charge −1, in a trap that the film has anyway or that the defect made, or the defect has moved."]}, {"charges": "−1/−2", "above_valence_edge_in_hse06_ev": 1.06, "below_conduction_edge_in_hse06_ev": 2.85, "above_valence_edge_in_r2scan_ev": 0.62, "notes_on_hse06": ["Here a carrier lies mainly on the film's atoms beyond the defect's first neighbours at charge −1, in a trap that the film has anyway or that the defect made, or the defect has moved."]}, {"charges": "0/−2", "above_valence_edge_in_hse06_ev": 1.65, "below_conduction_edge_in_hse06_ev": 2.26, "above_valence_edge_in_r2scan_ev": 1.14}], "vertical_levels": [{"from_charge": "+1", "to_charge": "0", "above_valence_edge_in_hse06_ev": 1.78, "below_conduction_edge_in_hse06_ev": 2.13}, {"from_charge": "0", "to_charge": "−1", "above_valence_edge_in_hse06_ev": 3.73, "below_conduction_edge_in_hse06_ev": 0.18}], "states_in_hse06": [{"charge": "+1", "unpaired_electrons": 1, "carriers": "on or beside the defect", "lowest_of_the_charges_tried_at_fermi_levels": "below 0.43 eV", "formation_energy_in_hse06_ev": -0.6, "formation_energy_in_r2scan_ev": -0.5, "correction_included_in_hse06_ev": 0.02, "bonds_of_the_added_O": "Te at 1.87, Te at 2.15 Å", "O_atoms_that_moved_over_1.2_angstrom_and_may_have_moved_the_defect": 3, "atoms_with_most_spin": [{"atom": "Te77", "spin": 0.25, "from_the_added_atom_angstrom": 4.5, "bonds": "O at 1.84, O at 1.93, O at 2.07, O at 2.07, O at 2.33, O at 2.42 Å"}, {"atom": "O8", "spin": 0.2, "from_the_added_atom_angstrom": 4.6, "bonds": "Te at 1.95, Te at 2.35, Te at 2.42 Å"}, {"atom": "O31", "spin": 0.17, "from_the_added_atom_angstrom": 6.3, "bonds": "Te at 1.94, Te at 2.07 Å"}, {"atom": "O11", "spin": 0.12, "from_the_added_atom_angstrom": 2.4, "bonds": "Te at 1.89, Te at 2.21, Te at 2.33 Å"}], "trapped_pairs": [{"what": "two holes, on a Te that five or six short bonds show to be hexavalent", "mainly_on": [{"atom": "Te94", "from_the_added_atom_angstrom": 3.8, "bonds": "O at 1.88, O at 1.89, O at 1.89, O at 1.99, O at 1.99, O at 2.02 Å"}]}], "unpaired_electrons_tried_in_either_method": [1, 3], "starts": {"HSE06": 1, "r²SCAN": 27}, "largest_force_ev_per_angstrom": 0.032, "relaxed_positions_of_atoms_that_moved_over_0.15_angstrom": {"O3": [1.13, 6.86, 4.56], "O4": [11.76, 10.61, 11.6], "O5": [7.12, 11.21, 1.83], "O6": [11.87, 1.19, 8.42], "O7": [9.75, 4.27, 5.37], "O8": [5.19, 3.78, 10.49], "O9": [9.22, 1.43, 8.87], "O10": [6.5, 7.04, 3.02], "O11": [2.94, 2.52, 10.8], "O12": [8.15, 2.33, 2.3], "O14": [1.19, 7.53, 7.17], "O15": [2.03, 3.13, 5.15], "O16": [6.09, 5.85, 0.65], "O17": [2.21, 4.81, 7.33], "O18": [4.74, 8.47, 11.47], "O19": [-0.19, 5.72, 8.47], "O20": [9.56, 1.76, 4.34], "O21": [5.47, 10.63, 9.88], "O22": [4.34, 3.11, 6.78], "O23": [11.95, 5.43, 2.93], "O25": [6.97, 8.41, 9.92], "O27": [10.96, 3.51, 7.78], "O28": [7.64, 4.01, 4.16], "O29": [2.27, 6.84, 11.66], "O31": [3.95, 4.77, 1.45], "O34": [7.37, 9.21, 3.81], "O36": [11.51, 7.06, 0.77], "O37": [1.92, 7.22, 2.05], "O38": [3.56, 7.16, 5.91], "O39": [10.0, 8.65, 10.48], "O41": [10.87, 10.36, 7.52], "O42": [11.43, 9.86, 4.81], "O43": [5.97, 10.75, 5.41], "O45": [2.23, 9.42, 12.36], "O46": [8.44, 6.68, 4.8], "O48": [6.87, 1.72, 10.05], "O49": [10.62, 4.98, 11.88], "O50": [0.09, 1.24, 5.71], "O51": [2.16, 10.38, 7.28], "O52": [7.16, 5.66, 10.25], "O53": [1.62, 4.55, 9.92], "O54": [2.57, 0.45, 4.66], "O55": [8.52, 5.86, 1.88], "O56": [5.5, 9.14, 7.73], "O57": [9.46, 5.96, 7.25], "O58": [1.29, 4.33, 0.52], "O59": [4.7, 6.86, 9.27], "O60": [4.91, 1.54, 11.85], "O61": [11.83, 10.2, 1.9], "O62": [12.06, 2.74, 10.92], "O63": [12.01, 2.72, 2.33], "O64": [8.06, 3.95, -0.05], "O66": [2.32, 10.51, 2.41], "O67": [8.85, 10.98, 11.49], "O68": [3.2, 8.96, 9.28], "Te69": [5.48, 11.01, 7.16], "Te70": [7.92, 6.04, 12.41], "Te71": [3.22, 7.63, 0.53], "Te73": [11.26, 11.27, 3.59], "Te74": [7.92, 10.98, 4.11], "Te76": [12.11, 7.3, 2.75], "Te77": [4.14, 3.07, 0.29], "Te78": [0.4, 5.85, 11.78], "Te79": [1.51, 2.58, 9.57], "Te80": [7.83, 5.16, 5.76], "Te81": [1.2, 10.65, 0.69], "Te83": [11.05, 5.11, 6.78], "Te84": [5.89, 5.41, 8.95], "Te85": [4.9, 1.92, 9.98], "Te86": [1.37, 3.66, 2.37], "Te87": [3.37, 4.29, 5.83], "Te88": [10.13, 9.67, 12.0], "Te89": [1.55, 10.11, 9.04], "Te91": [10.2, 3.34, 11.03], "Te92": [8.29, 7.64, 2.93], "Te93": [1.97, 8.2, 5.6], "Te94": [5.04, 8.81, 9.64], "Te95": [1.64, 6.09, 8.64], "Te96": [10.47, 1.51, 7.22], "Te99": [8.14, 11.26, 9.5], "Te100": [6.42, 9.88, 0.66], "O103": [2.36, 11.27, -2.34]}}, {"charge": "0", "unpaired_electrons": 0, "carriers": "on or beside the defect", "lowest_of_the_charges_tried_at_fermi_levels": "above 0.43 eV and below 1.65 eV", "formation_energy_in_hse06_ev": -0.17, "formation_energy_in_r2scan_ev": -0.41, "bonds_of_the_added_O": "Te at 1.87, Te at 2.15 Å", "O_atoms_that_moved_over_1.2_angstrom_and_may_have_moved_the_defect": 3, "trapped_pairs": [{"what": "two holes, on a Te that five or six short bonds show to be hexavalent", "mainly_on": [{"atom": "Te94", "from_the_added_atom_angstrom": 3.8, "bonds": "O at 1.87, O at 1.90, O at 1.90, O at 1.99, O at 2.00, O at 2.01 Å"}]}], "unpaired_electrons_tried_in_either_method": [0, 2], "starts": {"HSE06": 2, "r²SCAN": 30}, "largest_force_ev_per_angstrom": 0.016, "relaxed_positions_of_atoms_that_moved_over_0.15_angstrom": {"O3": [1.19, 6.76, 4.61], "O4": [11.75, 10.61, 11.65], "O5": [7.05, 11.25, 1.79], "O6": [11.9, 1.15, 8.38], "O7": [9.79, 4.31, 5.32], "O8": [5.22, 3.92, 10.04], "O9": [9.27, 1.32, 8.88], "O11": [3.01, 2.53, 10.65], "O12": [8.13, 2.31, 2.3], "O14": [1.21, 7.53, 7.19], "O15": [1.9, 3.19, 5.24], "O17": [2.36, 4.83, 7.43], "O18": [4.75, 8.41, 11.45], "O19": [-0.17, 5.68, 8.44], "O20": [9.51, 1.77, 4.36], "O21": [5.48, 10.55, 9.84], "O22": [4.32, 3.05, 6.65], "O23": [11.98, 5.35, 2.96], "O25": [6.99, 8.33, 9.92], "O27": [10.94, 3.47, 7.75], "O28": [7.67, 4.05, 4.14], "O29": [2.3, 6.79, 11.7], "O34": [7.38, 9.26, 3.83], "O36": [11.51, 7.0, 0.84], "O37": [1.92, 7.23, 2.08], "O38": [3.6, 7.21, 5.99], "O39": [10.07, 8.56, 10.61], "O40": [5.75, 2.93, 1.4], "O42": [11.46, 9.75, 4.75], "O43": [6.03, 10.79, 5.45], "O44": [7.09, 6.73, 7.7], "O45": [2.22, 9.4, 12.36], "O46": [8.49, 6.73, 4.78], "O48": [6.92, 1.74, 10.03], "O49": [10.64, 4.93, 11.88], "O50": [0.09, 1.18, 5.69], "O51": [2.21, 10.35, 7.24], "O52": [7.25, 5.58, 9.96], "O53": [1.58, 4.52, 9.94], "O54": [2.61, 0.57, 4.63], "O56": [5.52, 9.1, 7.69], "O57": [9.53, 5.97, 7.18], "O58": [1.31, 4.3, 0.55], "O59": [4.75, 6.79, 9.21], "O60": [5.03, 1.76, 11.78], "O61": [11.84, 10.21, 1.91], "O62": [12.1, 2.69, 10.89], "O63": [11.95, 2.6, 2.23], "O64": [7.92, 3.98, -0.02], "O66": [2.32, 10.49, 2.44], "O67": [8.83, 10.93, 11.53], "O68": [3.21, 8.9, 9.26], "Te69": [5.5, 10.99, 7.2], "Te70": [7.72, 6.05, 12.43], "Te71": [3.23, 7.62, 0.54], "Te76": [12.13, 7.22, 2.8], "Te78": [0.38, 5.8, 11.82], "Te79": [1.53, 2.55, 9.52], "Te80": [7.9, 5.21, 5.75], "Te81": [1.21, 10.65, 0.69], "Te83": [11.1, 5.06, 6.74], "Te84": [5.9, 5.34, 8.72], "Te85": [4.91, 2.03, 9.91], "Te86": [1.35, 3.51, 2.36], "Te87": [3.32, 4.31, 5.82], "Te88": [10.13, 9.65, 12.07], "Te89": [1.59, 10.07, 9.0], "Te91": [10.24, 3.29, 11.01], "Te93": [1.97, 8.17, 5.61], "Te94": [5.07, 8.74, 9.61], "Te95": [1.64, 6.07, 8.71], "Te96": [10.48, 1.44, 7.21], "Te99": [8.12, 11.23, 9.54], "O103": [2.38, 11.24, -2.39]}}, {"charge": "−1", "unpaired_electrons": 1, "carriers": "some trapped elsewhere in the film", "formation_energy_in_hse06_ev": 2.08, "formation_energy_in_r2scan_ev": 1.24, "correction_included_in_hse06_ev": 0.0, "bonds_of_the_added_O": "Te at 1.89, Te at 2.08 Å", "O_atoms_that_moved_over_1.2_angstrom_and_may_have_moved_the_defect": 2, "atoms_with_most_spin": [{"atom": "Te94", "spin": 0.29, "from_the_added_atom_angstrom": 3.7, "bonds": "O at 1.84, O at 1.94, O at 1.96, O at 2.10, O at 2.13 Å"}, {"atom": "O25", "spin": 0.17, "from_the_added_atom_angstrom": 5.5, "bonds": "Te at 1.92, Te at 2.10 Å"}, {"atom": "O18", "spin": 0.12, "from_the_added_atom_angstrom": 4.1, "bonds": "Te at 1.96, Te at 2.02 Å"}, {"atom": "O56", "spin": 0.11, "from_the_added_atom_angstrom": 4.5, "bonds": "Te at 1.90, Te at 2.13 Å"}], "other_minima": [{"uncorrected_energy_over_this_in_hse06_ev": 0.06, "unpaired_electrons": 1}], "unpaired_electrons_tried_in_either_method": [1], "starts": {"HSE06": 2, "r²SCAN": 28}, "largest_force_ev_per_angstrom": 0.034, "relaxed_positions_of_atoms_that_moved_over_0.15_angstrom": {"O3": [1.06, 6.77, 4.6], "O4": [11.82, 10.6, 11.62], "O6": [11.86, 1.18, 8.39], "O7": [9.82, 4.34, 5.35], "O8": [5.28, 3.68, 10.26], "O9": [9.23, 1.51, 8.87], "O11": [2.95, 2.27, 10.82], "O12": [8.22, 2.36, 2.28], "O14": [1.11, 7.59, 7.16], "O15": [2.29, 3.05, 5.12], "O17": [2.17, 4.73, 7.21], "O18": [4.66, 8.33, 11.45], "O19": [0.06, 5.49, 8.57], "O20": [9.58, 1.78, 4.36], "O21": [5.31, 10.56, 9.97], "O22": [4.46, 3.15, 6.94], "O23": [11.92, 5.37, 2.89], "O24": [9.61, 10.57, 3.09], "O25": [7.01, 8.51, 9.91], "O27": [10.9, 3.5, 7.8], "O28": [7.68, 4.02, 4.2], "O29": [2.33, 6.76, 11.71], "O33": [2.98, 2.17, 1.54], "O36": [11.58, 7.03, 0.73], "O37": [1.93, 7.19, 2.1], "O38": [3.54, 7.17, 5.96], "O39": [10.24, 8.52, 10.52], "O40": [5.81, 2.94, 1.4], "O41": [10.83, 10.37, 7.55], "O42": [11.51, 9.84, 4.81], "O45": [2.24, 9.37, 12.35], "O46": [8.48, 6.74, 4.79], "O48": [6.9, 1.54, 10.14], "O49": [10.68, 4.94, 11.94], "O50": [0.13, 1.38, 5.71], "O51": [2.08, 10.35, 7.21], "O52": [6.87, 5.79, 10.24], "O53": [1.99, 4.43, 9.94], "O54": [2.5, 0.38, 4.62], "O57": [9.62, 6.04, 7.29], "O58": [1.36, 4.26, 0.56], "O59": [4.34, 5.91, 8.79], "O60": [5.01, 1.56, 11.91], "O61": [11.87, 10.21, 1.9], "O62": [12.11, 2.76, 10.88], "O63": [12.0, 2.64, 2.3], "O65": [9.83, 2.03, 0.03], "O66": [2.37, 10.42, 2.42], "Te71": [3.28, 7.61, 0.53], "Te76": [12.12, 7.25, 2.77], "Te77": [4.1, 3.16, 0.45], "Te78": [0.46, 5.77, 11.81], "Te79": [1.59, 2.4, 9.56], "Te80": [7.91, 5.23, 5.77], "Te81": [1.26, 10.62, 0.69], "Te83": [11.19, 5.15, 6.88], "Te84": [5.91, 4.93, 8.86], "Te85": [4.89, 1.79, 10.04], "Te86": [1.38, 3.57, 2.41], "Te87": [3.52, 4.28, 5.89], "Te89": [1.43, 10.01, 8.95], "Te91": [10.24, 3.36, 11.0], "Te93": [1.9, 8.17, 5.61], "Te94": [4.96, 8.79, 9.56], "Te95": [1.96, 5.89, 8.73], "Te96": [10.47, 1.58, 7.21], "O103": [2.27, 11.14, -2.39]}}, {"charge": "−2", "unpaired_electrons": 0, "lowest_of_the_charges_tried_at_fermi_levels": "above 1.65 eV", "formation_energy_in_hse06_ev": 3.13, "formation_energy_in_r2scan_ev": 1.87, "correction_included_in_hse06_ev": 0.15, "bonds_of_the_added_O": "Te at 1.91, Te at 2.02 Å", "O_atoms_that_moved_over_1.2_angstrom_and_may_have_moved_the_defect": 2, "unpaired_electrons_tried_in_either_method": [0], "starts": {"HSE06": 2, "r²SCAN": 15}, "largest_force_ev_per_angstrom": 0.013, "relaxed_positions_of_atoms_that_moved_over_0.15_angstrom": {"O3": [1.02, 6.92, 4.7], "O4": [11.82, 10.54, 11.64], "O7": [9.92, 4.39, 5.22], "O9": [9.09, 1.61, 8.74], "O11": [2.95, 2.37, 10.77], "O12": [8.16, 2.35, 2.29], "O14": [1.18, 7.61, 7.26], "O15": [2.62, 3.15, 5.29], "O17": [2.11, 4.66, 7.36], "O19": [-0.09, 5.59, 8.52], "O20": [9.65, 1.83, 4.31], "O21": [5.31, 10.41, 9.7], "O22": [4.51, 2.93, 7.29], "O23": [11.97, 5.46, 3.01], "O24": [9.58, 10.54, 3.14], "O25": [7.17, 8.51, 9.97], "O27": [10.69, 3.6, 7.8], "O28": [7.74, 4.05, 4.16], "O33": [2.95, 2.2, 1.56], "O35": [8.79, 10.47, 5.8], "O36": [11.57, 7.05, 0.84], "O37": [1.93, 7.25, 2.18], "O38": [3.56, 7.23, 6.0], "O39": [10.24, 8.45, 10.55], "O40": [5.78, 2.91, 1.4], "O41": [10.76, 10.39, 7.63], "O42": [11.51, 10.09, 4.95], "O45": [2.26, 9.38, 12.39], "O46": [8.51, 6.78, 4.67], "O48": [6.85, 1.43, 10.14], "O49": [10.74, 4.93, 11.99], "O51": [2.06, 10.39, 7.27], "O53": [1.71, 4.46, 10.05], "O54": [2.47, 0.49, 4.62], "O56": [5.57, 9.18, 7.31], "O57": [9.69, 6.17, 7.05], "O58": [1.38, 4.32, 0.66], "O59": [4.49, 5.46, 8.28], "O60": [4.96, 1.54, 11.91], "O61": [11.86, 10.12, 1.92], "O62": [12.11, 2.67, 10.99], "O63": [11.99, 2.77, 2.45], "O65": [9.88, 2.01, 0.19], "O66": [2.33, 10.45, 2.46], "O68": [2.99, 8.87, 9.32], "Te70": [7.64, 6.08, 12.32], "Te73": [11.25, 11.31, 3.58], "Te74": [7.89, 11.03, 4.2], "Te76": [12.12, 7.34, 2.84], "Te77": [4.07, 3.17, 0.47], "Te78": [0.48, 5.82, 11.89], "Te79": [1.51, 2.36, 9.58], "Te81": [1.21, 10.58, 0.73], "Te83": [11.19, 5.13, 6.75], "Te85": [4.84, 1.76, 10.02], "Te86": [1.4, 3.67, 2.52], "Te87": [3.78, 4.34, 6.4], "Te89": [1.45, 9.98, 8.99], "Te90": [10.04, 9.18, 6.45], "Te91": [10.27, 3.32, 11.12], "Te93": [1.93, 8.25, 5.71], "Te94": [4.95, 8.6, 9.56], "Te95": [1.76, 5.88, 8.79], "Te101": [2.06, 1.44, 6.17], "O103": [2.25, 11.16, -2.34]}}]}